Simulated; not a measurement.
{"formula": "BaP10", "space_group": "Cmc2_1", "property": "point defect", "of": {"defect": "N on P's site", "site": ["P", "4a", 0, 0.1879, 0.5779]}, "method": {"name": "r²SCAN supercell at one k-point, searched from several starting structures in PBEsol, corrected for its size, and set against HSE06's band edges", "program": "VASP 6.6.1, with our DFT code for the band edges and the permittivity, and pydefect 0.10.1 for the correction", "known_error": "This sort of defect wasn't checked systematically, but donors' levels deeper than 0.1 eV were 0.4 eV from measured ones on average, and anion vacancies' 0.6 eV; formation energies were 0.5 eV off for Schottky and Frenkel pairs, nearly all in halides, and a like calculation of neutral oxygen vacancies was 0.8 eV off."}, "notes": ["N₂ is taken as no richer than at 1000 K and 1 bar, and all else is at 0 K.", "The remaining notes are on the crystal's structure and ground state.", "The gap in r²SCAN is typically 20 to 30% too narrow, by our tests."], "caution": "Some of these results are doubtful; see the notes after them.", "values": {"host_band_gap_eV": 1.95, "stable_charges": [0], "transition_levels": [], "formation_energy_with_fermi_level_at_valence_band_top_eV": {"+2": 1.9, "+1": 1.46, "0": 1.25, "-2": 5.95}, "formation_energy_with_fermi_level_in_mid_gap_eV": 1.25, "growth_for_these_energies": {"favours_the_defect": "most", "chemical_potentials_from_elements_at_0_K_eV": {"N": -1.03, "P": -0.05}, "in_equilibrium_with": ["N₂ gas at 1000 K and 1 bar", "solid BaP₈ from the Materials Project"]}}, "structure": {"cell": {"a": 6.485, "b": 12.864, "c": 12.119}, "sites": [["Ba", "4a", 0, 0.1868, 0], ["P", "4a", 0, 0.0682, 0.4482], ["P", "4a", 0, 0.0907, 0.726], ["P", "4a", 0, 0.1879, 0.5779], ["P", "4a", 0, 0.3901, 0.4005], ["P", "4a", 0, 0.4087, 0.2234], ["P", "4a", 0, 0.4471, 0.9404], ["P", "8b", 0.2453, 0.3746, 0.8409], ["P", "8b", 0.2496, 0.0228, 0.1906]], "relaxed_in": "r²SCAN", "starting_structure": "a calculated one from the Materials Project"}, "ground_state": {"method": "r²SCAN", "program": "our DFT code", "energy_above_hull_meV_per_atom": 0, "magnetic_order": "none"}, "notes_on_the_results": {"notes": ["Charges from +2 to −2 were calculated, in a supercell of 66 atoms whose images lie 11.7 Å apart. There, at one mean-value k-point, away from Γ, VASP relaxed 19 defect structures with PBEsol, and then, with r²SCAN, the best at each charge that the defect held. A relaxation stops, often at its first step in the second functional, once it is predicted to gain under 4 meV more in the first or 8 meV in the second, and that gain is counted. One that runs out of steps may have up to 50 meV left. The size correction (after Kumagai and Oba) uses a static permittivity of 10.1 to 14.3 by axis. Of three sites it is on the one that is lowest at a charge of 0, by 0.07 and 0.34 eV in PBEsol. Its other charges were started only there, and on another site its levels may differ. Of the eight sites that P has, only three were calculated.", "Aligned by the mean electrostatic potential, HSE06's valence-band top lies 0.31 eV below r²SCAN's, and its conduction-band bottom 0.15 eV above r²SCAN's, whose gap is 1.49 eV with the supercell's settings. Unless it is said below, a deep level stays put while those edges move, so its depth changes by that edge's shift.", "The defect is neutral at every Fermi level, with no level in the gap. No positive state was found to be stable in the gap (though the crossing (+1/0) lies only 0.20 eV inside the valence band). No negative state was found to be stable in the gap (though the crossing (0/−2) lies only 0.40 eV inside the conduction band).", "At a charge of 0, it has 2 P at 1.64 to 1.67 Å, where P had 2 P at 2.19 Å, and lies 0.7 Å off the site.", "With the Fermi level at the valence-band top, the formation energy is 4.43 eV at a charge of −1. By these runs that charge is never stable, and in a larger cell the defect may not keep it.", "At a charge of +2 and +1, where it isn't stable, the last carriers may be the band's own, which only so small a cell holds near the defect. An electron that might trap itself beside it wasn't sought. Only the nearest neighbours are listed, so longer bonds may be left out."]}, "run_times": {"this_property": ["Our DFT code, r²SCAN single point (22 atoms, 24 k-points): 17 s on 4 vCPUs (Intel Xeon 6975P-C).", "Our DFT code, HSE06 single point with band energies (22 atoms, 75 k-points, bands at 5 k-points): 7.6 min on 32 vCPUs (Intel Xeon).", "Our DFT code, r²SCAN single point with band energies (22 atoms, 75 k-points, bands at 4 k-points): 14 s on 4 vCPUs (AMD EPYC 9R45).", "Our DFT code, r²SCAN DFPT Γ-point phonons, permittivity and Born charges with their ground state (22 atoms, 48 k-points, further k-points of its own for the field's response): 2.4 min on 16 vCPUs (AMD EPYC).", "pydefect, finite-size charge corrections, 18 runs: 2 to 3 s each on 4 vCPUs (AMD EPYC), summing to 38 s.", "Its runs, timed or not, include those on the perfect crystal, and any on an element, but not those behind its hull of competing phases."]}}